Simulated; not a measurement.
{"formula": "K2Zn(CN)4", "space_group": "Fd-3m", "property": "relaxed structure and ground state", "method": {"name": "r²SCANh", "program": "dft", "in_general": "The crystal is relaxed with density functional theory in a plane-wave PAW code, using r²SCANh, a hybrid of r²SCAN with a tenth of exact exchange, with spin. DFT starts from a learned potential's guess (PET-MAD or PET-OMat) where that lies near the starting structure, and from the starting structure too where the guess goes far. A few collinear magnetic orders are tried wherever a moment survives, and the relaxation keeps the starting symmetry unless such an order lowers it. All this is at 0 K, for perfectly ordered crystals, without zero-point energy, spin–orbit coupling, a Hubbard U or long-range dispersion forces. Here r²SCAN relaxes each crystal first and searches its magnetic orders. r²SCANh then relaxes it again on a coarser k-mesh, and its energy is corrected to the usual mesh by the change that r²SCAN shows between the two. That leaves an error of about 2 meV per atom in an insulator, and up to 20 in a metal. Where both functionals give a crystal no moments and a gap of over 0.15 eV, and r²SCAN shows that the coarser mesh displaces its structure, that is corrected in the same way."}, "structure": {"origin_choice": 2, "cell": {"a": 12.51}, "sites": [["K", "16c", 0, 0, 0], ["Zn", "8b", 0.375, 0.375, 0.375], ["C", "32e", 0.2826, 0.2826, 0.2826], ["N", "32e", 0.2292, 0.2292, 0.2292]], "relaxed_in": "r²SCANh", "starting_structure": "a calculated one from the Materials Project", "before_relaxation": {"space_group": "Fd-3m", "origin_choice": 2, "cell": {"a": 12.698}, "sites": [["K", "16c", 0, 0, 0], ["Zn", "8b", 0.375, 0.375, 0.375], ["C", "32e", 0.2835, 0.2835, 0.2835], ["N", "32e", 0.2301, 0.2301, 0.2301]]}}, "values": {"volume_Å3_per_atom": 22.25, "density_g_per_cm3": 1.68, "formation_energy_eV_per_atom": -0.204, "band_gap_eV": 7.52, "least_direct_gap_eV": 7.59, "magnetic_order": "none"}, "notes_on_the_results": {"notes": ["Relaxed K₂Zn(CN)₄: space group Fd-3m, 22 atoms in the primitive cell, 22.25 Å³ per atom, 1.68 g/cm³", "Neighbours: K has 6 N at 2.89 Å [KN₆ octahedron, angles 79 to 101°]. Zn has 4 C at 2.00 Å [ZnC₄ tetrahedron]. C has 1 N at 1.16 Å and 1 Zn at 2.00 Å (N–C–Zn 180°). N has 1 C at 1.16 Å and 3 K at 2.89 Å.", "Formation energy: −0.204 eV per atom, from bcc K (space group Im-3m), hcp Zn (space group P6_3/mmc), graphite (space group P6_3/mmc) and N₂ molecules.", "Magnetism: no moments.", "r²SCAN had relaxed the crystal to 22.23 Å³ per atom.", "Band gap (r²SCANh): 7.52 eV, indirect, from X to Γ. The least direct gap is 7.59 eV, at X. On this structure r²SCAN's gap is 6.59 eV, and its least direct gap is 6.66 eV."]}, "run_times": {"this_calculation": ["The learned potential PET-MAD, first guess at the structure, which DFT may not use (22 atoms): 9 s on 4 vCPUs (AMD EPYC).", "r²SCAN single point, 4 runs (22 atoms): from 9 s (5×5×5 k-mesh) to 19 s (3×3×3 k-mesh, spin-polarised) on 4 vCPUs, summing to 55 s.", "r²SCAN relaxation (22 atoms, 3×3×3 k-mesh, 5 steps): 10 s on 4 vCPUs (AMD EPYC).", "r²SCANh relaxation (22 atoms, 2×2×2 k-mesh, 4 steps): 17 s on 16 vCPUs (AMD EPYC).", "r²SCAN single point with band energies (22 atoms, 3×3×3 k-mesh, bands at 22 k-points): 7 s on 16 vCPUs (AMD EPYC).", "r²SCAN single point with band energies, 2 runs (22 atoms, 3×3×3 k-mesh): 18 s (bands at 11 k-points) and 22 s (bands at 18 k-points) on 4 vCPUs (Intel Xeon).", "r²SCANh single point (22 atoms, 16 k-points): 6 s on 16 vCPUs (AMD EPYC).", "Together these used 16 vCPU-minutes."]}}